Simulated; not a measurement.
{"formula": "Sc4GeC2As", "space_group": "P-6m2", "property": "Bader charges", "method": {"name": "r²SCAN, with Bader's analysis of the density", "program": "our DFT code", "known_error": "In our tests on over 100 crystals, our DFT code's and VASP's mean charges of an element differed by 0.01 e in the median, and by about 0.3 e at most, in perchlorates, where our DFT code's match a calculation with all the electrons."}, "notes": ["A Bader charge is not an oxidation state: in a salt it's usually smaller, and in an alloy it also counts how the atoms share the space.", "Our own script averages the atoms' charges, and gives any maximum of the density on a bond between two like atoms of a non-metal or metalloid to those atoms.", "Electrons between the atoms, as in an electride, count as an atom's unless the density has a maximum there."], "values": {"mean_charges_e": {"Sc": 1.68, "Ge": -1.15, "C": -2.19, "As": -1.21}, "mean_basin_volumes_Å3": {"Sc": 10.3, "Ge": 28.9, "C": 17.6, "As": 26.5}}, "structure": {"cell": {"a": 3.35, "c": 13.566}, "sites": [["Sc", "2g", 0, 0, 0.3477], ["Sc", "2h", "1/3", "2/3", 0.1664], ["Ge", "1a", 0, 0, 0], ["C", "2i", "2/3", "1/3", 0.2567], ["As", "1d", "1/3", "2/3", 0.5]], "relaxed_in": "r²SCAN", "starting_structure": "a calculated one from the Open Quantum Materials Database"}, "ground_state": {"method": "r²SCAN", "program": "our DFT code", "energy_above_hull_meV_per_atom": 85, "magnetic_order": "none"}, "run_times": {"this_property": ["Our DFT code, r²SCAN single point with Bader charges (8 atoms, 900 k-points): 26 s on 4 vCPUs (Intel Xeon)."]}}